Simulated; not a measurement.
{"formula": "SrAs", "space_group": "P-62m", "property": "Seebeck coefficient against doping and temperature", "of": {"carriers": "holes"}, "method": {"name": "Boltzmann equation at a constant relaxation time, on r²SCAN's bands with spin–orbit coupling and without rVV10", "program": "The DFT code and BoltzTraP2 26.3.1", "known_error": "In our tests on 18 doped crystals with gaps under 1 eV in r²SCAN, it missed 76 measured coefficients by 24 μV/K in the median, and nine in ten by under 100."}, "notes": ["BoltzTraP2 interpolated the bands from 201 k-points that symmetry leaves distinct, and misses further points near the edges by about 1 meV.", "The undoped values hang on the gap, and the coefficient above all on the assumption that electrons and holes have the same relaxation time. At 300 K they hold only for a perfect crystal, since a real one's defects can outnumber so few carriers.", "Each mass is that of one parabolic band with as many holes and the same conductivity or Seebeck coefficient. Those are of the holes alone, and count the undoped crystal's own among them.", "The values without an axis are for grains of all orientations side by side.", "While one sign of carrier conducts, the coefficient depends on how the relaxation time changes with energy, and not on its length. The second set of values has scattering in proportion to the density of states, which in doped crystals missed measurements by more, nearly always falling short, and sometimes had the wrong sign.", "Doping only moves the Fermi level in the static crystal's bands, which is crude at 10²¹ per cm³. Phonon drag and polarons are left out, and whether the crystal can be so doped or so heated isn't calculated."], "caution": "Some of these results are doubtful; see the notes after them.", "values": {"net_doping_per_cm3": [1e+18, 1e+19, 1e+20, 1e+21], "seebeck_coefficient_microvolt_per_K": {"300 K": [414, 238, 89, 34], "600 K": [-136, 217, 168, 62], "900 K": [-164, -73, 197, 85]}, "seebeck_coefficient_with_scattering_by_density_of_states_microvolt_per_K": {"300 K": [352, 185, 42, 6], "600 K": [-162, 126, 91, 9], "900 K": [-154, -105, 100, 16]}, "seebeck_coefficient_by_axis_microvolt_per_K": {"a": {"300 K": [425, 237, 89, 34], "600 K": [209, 309, 168, 58], "900 K": [182, 236, 218, 75]}, "c": {"300 K": [401, 238, 90, 34], "600 K": [-254, 134, 168, 67], "900 K": [-253, -190, 176, 96]}}, "conductivity_over_relaxation_time_1e18_per_ohm_m_s": {"300 K": [0.046, 0.45, 4.1, 29], "600 K": [0.36, 0.5, 3.8, 28], "900 K": [1.7, 1.5, 3.6, 25]}, "conductivity_over_relaxation_time_by_axis_1e18_per_ohm_m_s": {"a": {"300 K": [0.036, 0.36, 3.2, 23], "600 K": [0.14, 0.35, 3.0, 21], "900 K": [0.52, 0.63, 2.7, 19]}, "c": {"300 K": [0.066, 0.64, 5.8, 42], "600 K": [0.81, 0.79, 5.5, 40], "900 K": [4.0, 3.3, 5.3, 37]}}, "undoped_seebeck_coefficient_microvolt_per_K": {"300 K": -270, "600 K": -193, "900 K": -172}, "undoped_seebeck_coefficient_with_scattering_by_density_of_states_microvolt_per_K": {"300 K": -322, "600 K": -197, "900 K": -158}, "undoped_seebeck_coefficient_by_axis_microvolt_per_K": {"a": {"300 K": 165, "600 K": 155, "900 K": 174}, "c": {"300 K": -409, "600 K": -291, "900 K": -258}}, "undoped_conductivity_over_relaxation_time_1e18_per_ohm_m_s": {"300 K": 0.011, "600 K": 0.39, "900 K": 1.7}, "undoped_conductivity_over_relaxation_time_by_axis_1e18_per_ohm_m_s": {"a": {"300 K": 0.0041, "600 K": 0.13, "900 K": 0.51}, "c": {"300 K": 0.026, "600 K": 0.92, "900 K": 4.2}}, "undoped_carriers_of_each_sign_per_cm3": {"300 K": 6.7e+16, "600 K": 2.6e+18, "900 K": 1.3e+19}, "fermi_level_below_the_valence_band_top_eV": {"300 K": [-0.06, 0.0, 0.12, 0.37], "600 K": [-0.13, -0.06, 0.09, 0.36], "900 K": [-0.14, -0.11, 0.04, 0.33]}, "conductivity_mass_in_electron_masses": {"300 K": [0.62, 0.63, 0.69, 0.96], "600 K": [0.69, 0.69, 0.74, 1.0], "900 K": [0.78, 0.78, 0.82, 1.1]}, "seebeck_mass_in_electron_masses": {"300 K": [0.61, 0.61, 0.68, 1.1], "600 K": [0.7, 0.71, 0.79, 1.1], "900 K": [0.82, 0.82, 0.87, 1.0]}, "highest_power_factor_over_relaxation_time_1e10_W_per_m_K2_s": {"300 K": 4.1, "600 K": 13, "900 K": 22}, "doping_at_that_power_factor_per_cm3": {"300 K": 4e+20, "600 K": 4e+20, "900 K": 4e+20}, "seebeck_coefficient_at_that_power_factor_microvolt_per_K": {"300 K": 54, "600 K": 99, "900 K": 130}, "with_a_coefficient_of_at_least_100_microvolt_per_K": {"highest_power_factor_over_relaxation_time_1e10_W_per_m_K2_s": {"300 K": 3.3, "600 K": 13}, "doping_at_that_power_factor_per_cm3": {"300 K": 5e+19, "600 K": 4e+20}, "seebeck_coefficient_at_that_power_factor_microvolt_per_K": {"300 K": 119, "600 K": 101}}, "gap_of_these_bands_eV": 0.26}, "structure": {"cell": {"a": 8.268, "c": 6.188}, "sites": [["Sr", "3f", 0.3116, 0, 0], ["Sr", "3g", 0.646, 0, 0.5], ["As", "2e", 0, 0, 0.298], ["As", "4h", "1/3", "2/3", 0.2076]], "relaxed_in": "r²SCAN+rVV10", "starting_structure": "a calculated one from the Materials Project"}, "ground_state": {"method": "r²SCAN+rVV10", "program": "dft", "energy_above_hull_meV_per_atom": 0, "magnetic_order": "none"}, "notes_on_the_results": {"notes": ["The undoped crystal's own electrons and holes change the coefficient by 10 μV/K or more up to 10¹⁸ per cm³ at 300 K, up to 10¹⁹ at 600 K and up to 10²⁰ at 900 K, and the second set's often at heavier doping and lower temperature too. Those values, of which some even have their sign reversed, hang on the gap, and on giving electrons and holes the same relaxation time. r²SCAN usually makes a gap too narrow. HSE06 gives these bands a gap of 0.55 eV.", "The bands have a gap of 0.26 eV, against a gap of 0.34 eV without spin–orbit coupling.", "Within 0.3 eV of their top, the valence bands have maxima at Γ (one valley) and at Γ (one valley, 0.17 eV lower).", "The highest power factor is sought among the dopings of 10¹⁷ to 10²¹ per cm³ that give the coefficient the carriers' own sign, and leave the Fermi level within 0.5 eV of the gap. At 300 and 600 K its coefficient is under 100 μV/K in size, so the carriers' own conduction of heat would leave a poor thermoelectric.", "The remaining notes are on the crystal's structure and ground state.", "In r²SCAN+rVV10, a gap as narrow as this crystal's is often half the real one, or less."]}, "run_times": {"this_property": ["r²SCAN single point, 2 runs (12 atoms): 14 s (36 k-points) and 22 s (150 k-points) on 4 vCPUs (AMD EPYC).", "r²SCAN single point with band energies (12 atoms, 80 k-points, bands at 64 k-points): 15 s on 16 vCPUs (AMD EPYC).", "r²SCAN single point with band energies, 2 runs (12 atoms, 80 k-points): 16 s (bands at 6 k-points) and 21 s (bands at 12 k-points) on 4 vCPUs (AMD EPYC).", "r²SCAN+SOC single point with band energies, 4 runs (12 atoms, 80 k-points): from 34 s (bands at 20 k-points) to 83 s (bands at 87 k-points) on 16 vCPUs (AMD EPYC), summing to 4.0 min.", "BoltzTraP2, band interpolation and Boltzmann transport (12 atoms, 18 bands, 201 irreducible k-points): 9 s on 4 vCPUs (AMD EPYC).", "BoltzTraP2, band interpolation and search for valleys (12 atoms, 18 bands, 201 irreducible k-points): 6 s on 4 vCPUs (Intel Xeon).", "Together these used 73 vCPU-minutes."]}}